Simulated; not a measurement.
{"formula": "BaLaPdSe3", "space_group": "Cmcm", "property": "optical response and colour of a metal", "method": {"name": "r²SCAN+rVV10", "program": "dft", "known_error": "In our tests on 21 metals, its reflectance near 633 nm missed the measured one by 4 percentage points in the median, but by 19 to 28 in copper, TiN and AuAl₂, and in an earlier test by 38 in VN."}, "notes": ["The spectrum is that of independent particles, without local fields or spin–orbit coupling. The free electrons' damping isn't calculated, but taken as 0.1 eV. The transitions between bands are smeared by 0.1 eV, and their lifetimes, which would smooth peaks and dips, are left out.", "A reflectance is a flat surface's at normal incidence, and the colour is that of its mirror reflection in daylight. They and ε are means over polarisations. The film is free-standing and has that mean ε, and the sunlight is AM1.5G. The sphere is far smaller than the wavelength, and a value for a range is a mean over photon energy.", "r²SCAN+rVV10 misplaces the f levels of La, so the transitions from or to them are unreliable.", "The lowest plasmon is taken as the first energy at which ε₁ rises through zero with an ε₂ under 2, or under 5 if that zero is sharp. The strongest peak of energy loss can lie far higher."], "structure": {"cell": {"a": 4.237, "b": 14.162, "c": 11.045}, "sites": [["Ba", "4c", 0, 0.2513, 0.25], ["La", "4a", 0, 0, 0], ["Pd", "4c", 0, 0.5231, 0.25], ["Se", "4c", 0, 0.9245, 0.25], ["Se", "8f", 0, 0.3576, 0.5681]], "relaxed_in": "r²SCAN+rVV10", "starting_structure": "a calculated one from the Alexandria database"}, "values": {"unscreened_plasma_energy_of_free_electrons_eV": 1.79, "least_unscreened_plasma_energy_over_polarisations_eV": 1.24, "polarisation_of_plasmon_and_onset": "along a", "lowest_plasmon_eV": 1.19, "interband_onset_eV": null, "width_of_clear_window_above_plasmon_eV": 0.0, "reflectance_percent": {"450 nm": 27, "550 nm": 20, "633 nm": 21, "650 nm": 21}, "permittivity_at_633_nm": {"ε1": 6.2, "ε2": 2.2}, "interband_ε2": {"0.5 eV": 15, "0.75 eV": 7.4, "1 eV": 1.2, "1.25 eV": 1.7, "1.5 eV": 2.0, "2 eV": 2.1, "3 eV": 6.0, "5 eV": 5.8}, "colour_CIELAB": {"L*": 52, "a*": 5, "b*": -11, "C*": 12}, "sunlight_absorbed_by_an_opaque_piece_percent": 74, "daylight_through_a_10_nm_film_percent": 77, "width_of_hyperbolic_range_eV": 0.25, "absorption_of_a_small_sphere_in_water_um2_per_um3": {"400 to 700 nm": 4.3, "700 to 1350 nm": 7.9}, "mean_interband_ε2_from_800_to_2500_nm": 4.9}, "ground_state": {"method": "r²SCAN+rVV10", "program": "dft", "energy_above_hull_meV_per_atom": 75, "magnetic_order": "none"}, "notes_on_the_results": {"notes": ["The free electrons' plasma energy is 1.79 eV (2.5 along a, 1.3 along b and 1.2 along c). The plasmon is given for light polarised along a, where the crystal conducts best. With the transitions between bands, the lowest plasmon lies at 1.19 eV, where that polarisation's ε₁ rises through zero and ε₂, with the free electrons' part, is 1.4. By axis, the lowest plasmons are: 1.19 eV along a, none under 8 eV (a zero at 0.76 eV is too damped) along b and 0.95 eV (a zero at 0.43 eV is too damped) along c.", "Up to 8 eV, the mean ε₂ of the transitions between bands has local peaks of 2.2 at 1.4 eV, 2.1 at 2.0 eV, 9.1 at 3.2 eV and 7.8 at 5.9 eV. For light polarised along a, the ε₂ of the transitions between bands is already over 1 at 0.3 eV, the lowest energy that is looked at, so no onset is given. But it falls under 1 higher up. Counting only energies below 5 eV, it stays there longest from 2.29 eV, and that stretch ends at 2.75 eV. It is over 1 at the plasmon, so no clear window, in which it would stay under 1, opens there.", "At 633 nm, depending on the polarisation, it reflects 18% along a, 23% along b and 21% along c, a contrast of 5 points.", "Between 0.5 and 5 eV, a small sphere of it in water absorbs with its most prominent peak at 1.04 eV, where its cross-section for each volume is 30 μm² per μm³ and ε is −3.4 + 1.4i for the polarisation that absorbs most. The sphere's plasmon needs ε₁ near −3.5 and a small ε₂.", "From 0.86 eV to 1.11 eV the crystal is hyperbolic: ε₁ is negative for one polarisation and positive for another, and in both larger in size than ε₂. The loss matters least at 0.96 eV, where ε is −6.9 + 1.6i along a, 3.6 + 0.82i along b and 0.29 + 2.3i along c. Its lower end is set by the positive ε₁, and just beyond it ε is 1.6 + 1.7i along b. Its upper end is set by the negative ε₁, and just beyond it ε is −1.4 + 1.5i along a."]}, "run_times": {"this_property": ["r²SCAN+rVV10 single point with independent-particle optics (12 atoms, 180 k-points, 90-point k-mesh for the optics, 223 bands, k·p interpolation between the k-points): 69 s on 16 vCPUs (AMD EPYC)."]}}